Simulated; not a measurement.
{"material": "amorphous Si oxynitride with 13% N", "nominal_atomic_percent": {"N": 8.48, "O": 56.77, "Si": 34.75}, "how_its_cells_were_made": "The learned potential PET-MAD-S 1.6 cooled 6 melts of about 97 atoms (starting temperature 4000 to 4500 K) at 88 to 99 K/ps, with its pressure corrected to DFT's, to 45% of their starting temperature, and then to 300 K in a few ps. VASP, in r²SCAN+rVV10 without spin, then relaxed each glass's atoms and volume at 0 K. Springs kept the hot anions from pairing. So fast a quench leaves more disorder than a real glass has, and the composition may really crystallise or unmix.", "cell": "Number 1 of 6. One cell's values scatter about the glass's.", "atoms_in_the_cell": {"N": 8, "O": 56, "Si": 34}, "structure": {"method": "A learned potential's quench, last relaxed in r²SCAN+rVV10 by our DFT code.", "cubic_cell_side_angstrom": 11.138, "positions_angstrom": {"N": [[8.11, 2.24, 3.23], [6.97, 8.12, 1.53], [8.18, 9.62, 3.04], [9.41, 8.81, 5.4], [5.56, 0.97, 4.01], [8.06, 2.21, 0.4], [1.63, 4.52, 1.51], [4.75, 3.84, 9.22]], "O": [[5.19, 6.13, 5.07], [4.13, 9.4, 7.87], [8.98, 4.27, 10.06], [5.3, 9.71, 2.92], [5.78, 7.48, 7.34], [3.69, 6.39, 8.12], [0.87, 1.21, 8.92], [2.4, 11.13, 7.1], [6.75, 11.01, 1.11], [10.11, 6.21, 5.58], [3.96, 1.01, 8.8], [10.8, 5.67, 0.25], [1.13, 3.6, 3.99], [9.51, 1.74, 9.4], [0.89, 5.55, 7.1], [0.28, 10.26, 0.31], [9.54, 6.04, 8.15], [3.42, 4.96, 3.6], [0.77, 10.43, 2.83], [0.27, 3.09, 10.75], [9.38, 0.26, 4.73], [4.64, 7.97, 9.89], [1.45, 2.97, 6.41], [0.97, 9.49, 5.19], [5.8, 5.79, 2.59], [10.92, 3.51, 8.24], [10.06, 0.94, 1.78], [7.62, 6.68, 5.87], [3.23, 5.87, 10.55], [7.45, 1.72, 5.73], [5.84, 2.34, 1.76], [8.7, 6.88, 10.48], [3.4, 2.32, 11.05], [2.28, 8.41, 11.13], [10.12, 2.64, 5.21], [3.91, 0.4, 1.74], [0.04, 7.96, 7.2], [10.92, 10.55, 7.21], [1.04, 1.03, 4.74], [5.12, 0.38, 6.63], [3.12, 10.66, 4.12], [11.03, 8.01, 10.23], [9.8, 7.93, 1.42], [1.46, 9.83, 9.13], [10.05, 3.61, 1.73], [7.08, 10.29, 5.42], [3.19, 2.62, 2.66], [6.98, 5.55, 9.16], [5.77, 1.49, 10.41], [2.29, 4.14, 8.68], [6.12, 4.73, 6.98], [8.62, 6.95, 3.51], [7.23, 2.94, 8.79], [5.82, 3.71, 4.05], [4.26, 7.45, 1.25], [1.47, 1.24, 1.23]], "Si": [[1.49, 10.7, 4.25], [6.73, 9.78, 2.14], [10.7, 6.42, 7.08], [4.43, 2.19, 9.82], [2.27, 4.0, 2.88], [2.99, 1.71, 1.35], [6.27, 0.56, 5.53], [3.94, 11.02, 7.62], [0.98, 9.16, 10.5], [0.63, 2.55, 5.07], [0.33, 0.16, 1.54], [4.52, 7.85, 8.27], [11.0, 2.37, 9.39], [6.34, 2.36, 3.3], [1.13, 4.04, 7.57], [6.16, 6.24, 6.35], [5.69, 7.13, 1.79], [4.4, 11.07, 3.22], [8.81, 1.79, 4.76], [8.58, 5.69, 9.41], [6.58, 1.43, 0.64], [4.98, 5.07, 3.86], [8.93, 7.17, 5.09], [1.09, 11.0, 8.07], [8.38, 2.77, 9.95], [8.53, 8.08, 2.37], [10.89, 9.23, 6.23], [8.51, 10.05, 4.66], [0.19, 4.22, 0.83], [3.52, 7.41, 10.94], [10.14, 7.09, 0.06], [6.27, 4.22, 8.52], [9.12, 2.29, 1.77], [3.5, 5.09, 9.14]]}}, "density": {"method": "The volume that VASP's r²SCAN+rVV10 gave after the learned potential's quench.", "known_error": "It was 4% from the measured density (root mean square) in 45 oxide glasses and dense films.", "g_per_cm3": 2.36}, "thermal_conductivity": {"method": "Calculated by the harmonic theory of Allen and Feldman, in r²SCAN+rVV10 without spin, by our plane-wave PAW DFT code. That relaxed the cell's atoms again at its volume, to 0.003 eV/Å, and found its force constants by perturbation theory, at 500 eV and Γ. They were interpolated to 4×4×4 wavevectors, with the long-ranged forces of the Born charges. A mode's diffusivity sums its couplings to the others by the heat flux, and we gave that sum's delta function a Gaussian's standard deviation of 1.6 meV, which is four spacings of the lower half of the modes. The modes have Bose–Einstein statistics, and the structure is frozen at every temperature. Anharmonicity, the long free paths of sound waves, any electrons' heat and a film's interfaces are left out.", "known_error": "It usually reads low, and it failed its check on films. For about 55 bulk oxide glasses at room temperature, it gave a median 0.8 of the measured value, and 0.65 to 1.1 for eight in ten. About a quarter of those were measured as diffusivities, which we multiplied by our own heat capacities. For 19 oxide and nitride films the median was 0.8 too, but that range was 0.5 to 1.6, and it predicted the changes between one laboratory's films no better than assuming none. In–Zn and In–Ga–Zn oxides read 0.45 to 0.75, and no oxide of Hf or Zr could be checked. Other temperatures are nearly unchecked, and the cold values can be much lower still, as Si₃N₄'s was at 100 K.", "at_300_k_w_per_m_k": 0.98, "along_x_y_and_z_at_300_k_w_per_m_k": [1.05, 0.957, 0.935], "by_temperature_w_per_m_k": {"100 K": 0.458, "150 K": 0.66, "200 K": 0.801, "250 K": 0.903, "300 K": 0.98, "400 K": 1.08, "500 K": 1.15, "600 K": 1.19}}, "dielectric_response": {"method": "Perturbation theory in r²SCAN+rVV10 by our DFT code, on a shifted 2×2×2 mesh, with the ions' part from the harmonic modes at Γ. One soft mode can dominate that part in a cell.", "known_error": "These weren't themselves checked against measurements. In 356 oxide cells both constants were a median 2% above those of a method in VASP, whose static constant erred by about 25% against measured oxides. That one was 1.6 to 1.8 times too high for five of nine films with much La or Zr, and only 0.4 to 0.6 of the four highest measured constants, those of Nb₂O₅, SrTa₂O₆, LaLuO₃ and a bismuth borate.", "electronic_dielectric_constant": 2.36, "static_dielectric_constant": 4.33, "mean_born_charges_e": {"N": -1.95, "O": -1.67, "Si": 3.21}}, "run_times": ["r²SCAN+rVV10 relaxation, perturbation theory with a field and Allen–Feldman sums in our DFT code (98 atoms): 350 s on 16 vCPUs (AMD EPYC)."]}